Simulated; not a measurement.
{"material": "amorphous Al₂O₃", "defect": "Os in place of Al", "method": "These results are calculated by density functional theory, in the hybrid HSE06 unless a key names another functional. The film is modelled by 6 periodic cells, with no surface, which were chosen from 8 for a low energy and a wide gap. First the learned potential PET-MAD-S 1.6 quenched them from the melt at about 60 K/ps, with springs to keep hot anions from pairing. r²SCAN then aged each by keeping whichever of over 100 local disturbances lowered it, and r²SCAN+rVV10 relaxed it to zero stress. Plain r²SCAN then relaxed its atoms once more. Each site is a random Al atom of a cell. The film only relaxes about the defect, and isn't melted or annealed with it, so an impurity that was there during growth may be bonded otherwise. Our plane-wave PAW DFT code relaxed each charge at fixed volume and spin, first in r²SCAN (500 eV) from distorted starts and from the neighbouring charges' structures, and then in HSE06 (450 eV) from the best of those, at the k-point (¼, ¼, ¼), with Γ too for the band edges. Spin–orbit coupling and zero-point motion are left out. Charged cells have Kumagai and Oba's correction, and vertical levels that of Gake et al., both in our own code, with the film's dielectric constants from perturbation theory in r²SCAN, at Γ in one to three of its cells.", "known_error": "In our tests, mostly on vacancies, H and main-group guests in oxides and nitrides, a site's thermodynamic level in HSE06 moved by 0.05 eV in VASP at the same structures (root mean square), by 0.2 in a cell four times as large, and by 0.2 with 60% more starts, which moved a mean of six sites by 0.1. Most hardly moved, and a few by 1 eV or more. Those starts moved HSE06's vertical levels by 0.4 eV, and formation energies in both HSE06 and r²SCAN by 0.2, apart from two sites in Si₃N₄. Where we compared them, HSE06's gaps of such cells lay from about 1.5 eV under measured ones (SiO₂ and AlN) to about 1 over (Nb₂O₅), so whether a level near an edge is in a real film's gap isn't settled.", "check_against_measurements": "In HSE06, eleven vertical levels in amorphous oxides were 0.9 eV from measured absorption, photoemission and detrapping energies (root mean square), which misses our bar of 0.6, though an absorption also has the attraction that these leave out. The error in a change was 1.2 eV, against 2.1 for predicting none. HSE06's thermodynamic levels in two silicate glasses failed against redox potentials in melts: under 80% of pairs were in order, and changes were worse than predicting none. A melt compensates each charge and these cells don't, and the errors follow the defect's charge, by about 1 eV for each unit.", "definitions": "A level is the Fermi level at which two relaxed charges are equal in energy, whatever barrier lies between them. A vertical level keeps the atoms of its first charge, and has no attraction between electron and hole. Each method's edges are its own highest filled and lowest empty levels of the same cell with nothing added. They can be tail states, and they and the film's own traps can lie on the miscoordinated atoms that a fast quench leaves. U is the level at which a charge gains an electron less that at which it loses one. It is given only at sites where every carrier is on or beside the defect, and the spin on the Os changes in both steps with no bond between anions made or broken, so its mean needn't be the difference of the mean levels. A carrier counts as spread if under about half of it lies in a sphere of 15 atoms' volume. So small a cell can't hold a shallow, hydrogen-like state. A state with no unpaired electron is spin-restricted. Each method has its own state of each charge, which is the lowest that it found, except that one with a spread carrier has to be 0.7 eV lower to count, and one with a carrier trapped elsewhere 0.5 eV. Charges that weren't tried can be lower, as the film itself can trap further carriers. A bond is any contact within 0.45 Å of the covalent radii's sum that no third atom bridges at over 80°. Formation energies have the Fermi level at the method's own valence edge, and exchange atoms with hcp Os and fcc Al. They leave out what the glass itself gained, where undoing the defect shows a gain. If the Os held all the change, its formal valence would be the charge plus 3. An atom's spin or share is that in its Voronoi cell.", "charges_tried": ["+3", "+2", "+1", "0", "−1"], "site": "6 of 6", "place_angstrom": [2.98, 2.4, 10.17], "bonds_of_the_Al_that_was_there_in_r2scan": "O at 1.74, O at 1.75, O at 1.80, O at 1.85 Å", "the_host_cells_atoms_by_number_of_bonds_in_r2scan": {"Al": {"4": 23, "5": 18, "6": 3}, "O": {"2": 2, "3": 60, "4": 4}}, "structure_before_relaxing_made_from_the_r2scan_host": {"lattice_angstrom": [[10.379, -0.126, -0.168], [-0.122, 10.994, 0.298], [-0.164, 0.294, 10.325]], "positions_angstrom": {"Al1": [9.37, 5.5, 9.98], "Al2": [4.65, 4.14, 8.92], "Al3": [6.24, 9.67, 0.53], "Al4": [5.31, 1.0, 8.33], "Al5": [2.15, 4.43, 6.67], "Al6": [9.16, 10.41, 7.39], "Al7": [10.15, 7.38, 1.06], "Al8": [6.72, 7.25, 6.27], "Al9": [5.57, 5.66, 3.26], "Al10": [0.75, 8.6, 6.04], "Al11": [1.83, 10.7, 7.97], "Al12": [3.55, 9.36, 9.43], "Al13": [1.16, 7.33, 8.89], "Al14": [2.05, 1.73, 5.33], "Al15": [7.47, 1.43, 6.8], "Al16": [10.28, 11.08, 3.56], "Al17": [8.65, 8.2, 3.78], "Al18": [3.04, 5.98, 4.01], "Al19": [3.95, 3.55, 1.84], "Al20": [4.0, 6.62, 7.93], "Al21": [2.92, 0.42, 2.65], "Al22": [7.67, 2.97, 0.29], "Al23": [0.22, 1.63, 0.87], "Al24": [8.01, 4.48, 5.14], "Al25": [8.55, 0.62, 9.44], "Al26": [1.61, 8.7, 3.57], "Al27": [1.1, 4.72, 2.21], "Al28": [7.91, 8.29, 9.04], "Al29": [9.87, 2.8, 3.22], "Al30": [7.86, 5.78, 2.03], "Al31": [0.35, 6.05, 4.68], "Al32": [4.38, 8.55, 2.34], "Al33": [7.7, 0.39, 2.15], "Al34": [0.78, 10.07, 10.88], "Al35": [10.03, 5.36, 7.37], "Al36": [4.69, 3.72, 5.64], "Al37": [6.99, 10.04, 4.84], "Al38": [3.97, 9.02, 6.15], "Al39": [5.11, 0.81, 4.88], "Al40": [5.52, 6.89, 0.17], "Al41": [7.06, 4.31, 7.69], "Al42": [6.58, 2.65, 3.2], "Al43": [0.52, 2.28, 8.1], "O44": [4.55, 5.19, 4.71], "O45": [7.18, 8.22, 4.81], "O46": [6.41, 8.48, 9.95], "O47": [0.77, 9.97, 4.61], "O48": [6.97, 5.53, 6.29], "O49": [1.69, 1.3, 7.05], "O50": [0.57, 3.09, 1.83], "O51": [8.92, 2.34, 10.09], "O52": [8.6, 4.95, 8.4], "O53": [5.81, 9.51, 2.21], "O54": [10.44, 4.52, 3.46], "O55": [5.61, 1.06, 6.58], "O56": [8.2, 3.13, 3.87], "O57": [7.76, 3.13, 6.46], "O58": [5.17, 9.98, 5.28], "O59": [2.89, 7.78, 8.69], "O60": [2.81, 4.63, 2.67], "O61": [3.76, 3.77, 0.11], "O62": [8.71, 7.18, 10.12], "O63": [7.9, 10.87, 6.22], "O64": [0.64, 3.85, 7.33], "O65": [8.39, 4.48, 0.94], "O66": [7.63, 10.67, 0.83], "O67": [3.2, 5.08, 7.87], "O68": [5.5, 3.97, 2.48], "O69": [1.29, 2.3, 9.73], "O70": [0.74, 8.18, -0.24], "O71": [4.92, 7.58, 6.72], "O72": [1.93, 5.6, 5.42], "O73": [5.42, 2.56, 4.56], "O74": [4.33, 7.06, 3.25], "O75": [9.32, 1.2, 2.35], "O76": [6.41, 3.8, 9.38], "O77": [3.05, 9.62, 2.83], "O78": [6.94, 1.99, 1.59], "O79": [3.31, 0.85, 4.36], "O80": [7.06, 1.18, 8.53], "O81": [4.19, 8.06, 0.6], "O82": [9.46, 1.14, 7.66], "O83": [2.98, 3.16, 5.77], "O84": [8.5, 10.0, 3.59], "O85": [2.47, 8.45, 5.41], "O86": [6.21, 6.28, 1.62], "O87": [0.34, 5.85, 1.19], "O88": [2.14, 10.47, 9.74], "O89": [10.05, 7.63, 4.68], "O90": [1.61, 6.89, 3.4], "O91": [10.93, 8.78, 1.91], "O92": [3.58, 1.74, 1.61], "O93": [5.32, 3.91, 7.24], "O94": [10.02, 11.2, 10.48], "O95": [4.12, 2.17, 8.88], "O96": [3.39, 10.0, 7.56], "O97": [0.5, 5.73, 9.14], "O98": [4.87, 10.58, 9.69], "O99": [1.16, 11.48, 2.37], "O100": [6.63, 0.63, 3.67], "O101": [5.1, 6.08, 9.18], "O102": [7.79, 7.94, 7.4], "O103": [0.53, 7.24, 7.24], "O104": [0.4, 9.88, 7.29], "O105": [7.31, 5.49, 3.72], "O106": [0.53, 1.77, 4.43], "O107": [8.49, 9.93, 8.92], "O108": [8.81, 7.24, 2.33], "O109": [9.52, 5.26, 5.68], "Os110": [2.98, 2.4, 10.17]}}, "gap_in_hse06_ev": 5.28, "gap_in_r2scan_ev": 4.16, "levels": [{"charges": "+3/+2", "above_valence_edge_in_hse06_ev": 0.03, "below_conduction_edge_in_hse06_ev": 5.25, "above_valence_edge_in_r2scan_ev": -0.51}, {"charges": "+2/+1", "above_valence_edge_in_hse06_ev": 1.37, "below_conduction_edge_in_hse06_ev": 3.9, "above_valence_edge_in_r2scan_ev": 0.68}, {"charges": "+1/0", "above_valence_edge_in_hse06_ev": 2.85, "below_conduction_edge_in_hse06_ev": 2.43, "above_valence_edge_in_r2scan_ev": 2.07}, {"charges": "0/−1", "above_valence_edge_in_hse06_ev": 3.88, "below_conduction_edge_in_hse06_ev": 1.4, "above_valence_edge_in_r2scan_ev": 2.84}], "vertical_levels": [{"from_charge": "+3", "to_charge": "+2", "above_valence_edge_in_hse06_ev": 1.14, "below_conduction_edge_in_hse06_ev": 4.13}, {"from_charge": "+2", "to_charge": "+3", "above_valence_edge_in_hse06_ev": -0.95, "below_conduction_edge_in_hse06_ev": 6.23, "notes_on_hse06": ["Here it lies within the valence band."]}, {"from_charge": "+2", "to_charge": "+1", "above_valence_edge_in_hse06_ev": 2.7, "below_conduction_edge_in_hse06_ev": 2.57}, {"from_charge": "+1", "to_charge": "+2", "above_valence_edge_in_hse06_ev": 0.23, "below_conduction_edge_in_hse06_ev": 5.05}, {"from_charge": "+1", "to_charge": "0", "above_valence_edge_in_hse06_ev": 4.18, "below_conduction_edge_in_hse06_ev": 1.1}, {"from_charge": "0", "to_charge": "+1", "above_valence_edge_in_hse06_ev": 1.68, "below_conduction_edge_in_hse06_ev": 3.59}, {"from_charge": "0", "to_charge": "−1", "above_valence_edge_in_hse06_ev": 5.9, "below_conduction_edge_in_hse06_ev": -0.62, "notes_on_hse06": ["Here it lies within the conduction band."]}, {"from_charge": "−1", "to_charge": "0", "above_valence_edge_in_hse06_ev": 2.09, "below_conduction_edge_in_hse06_ev": 3.18}], "u_by_charge_in_hse06_ev": {"+2": 1.35, "+1": 1.48, "0": 1.03}, "states_in_hse06": [{"charge": "+3", "unpaired_electrons": 2, "carriers": "on or beside the defect", "lowest_of_the_charges_tried_at_fermi_levels": "below 0.03 eV", "formation_energy_in_r2scan_ev": 6.2, "correction_included_in_hse06_ev": 2.46, "bonds_of_the_added_Os": "O at 1.79, O at 1.83, O at 1.88, O at 1.97, O at 2.07, O at 2.37 Å", "atoms_with_most_spin": [{"atom": "Os110", "spin": 1.24}, {"atom": "O69", "spin": 0.29, "from_the_added_atom_angstrom": 1.8, "bonds": "Os at 1.83, Al at 1.90, Al at 2.17 Å"}, {"atom": "O95", "spin": 0.16, "from_the_added_atom_angstrom": 1.8, "bonds": "Os at 1.79, Al at 1.85 Å"}], "other_minima": [{"uncorrected_energy_over_this_in_hse06_ev": 0.11, "unpaired_electrons": 0}], "unpaired_electrons_tried_in_either_method": [0, 2], "starts": {"HSE06": 3, "r²SCAN": 19}, "largest_force_ev_per_angstrom": 0.046, "relaxed_positions_of_atoms_that_moved_over_0.15_angstrom": {"Al4": [5.33, 0.76, 8.21], "Al10": [0.83, 8.42, 6.27], "Al13": [1.16, 7.26, 9.04], "Al16": [9.98, 11.14, 3.88], "Al21": [2.66, 0.13, 2.87], "Al23": [0.04, 1.64, 0.88], "Al43": [0.43, 2.29, 7.9], "O47": [1.09, 10.44, 4.06], "O61": [3.69, 3.39, 0.04], "O70": [0.88, 8.26, -0.19], "O77": [3.04, 9.46, 2.85], "O84": [8.57, 10.0, 3.74], "O85": [2.39, 8.61, 5.47], "O88": [2.18, 10.67, 9.73], "O89": [10.27, 7.87, 4.65], "O92": [3.81, 1.66, 1.69], "O95": [3.98, 1.85, 8.86], "O99": [1.7, 11.53, 1.59], "O103": [0.48, 7.17, 7.39], "O108": [8.9, 7.17, 2.43], "O109": [9.5, 5.4, 5.64], "Os110": [2.9, 1.81, 10.29]}}, {"charge": "+2", "unpaired_electrons": 1, "carriers": "on or beside the defect", "lowest_of_the_charges_tried_at_fermi_levels": "above 0.03 eV and below 1.37 eV", "formation_energy_in_r2scan_ev": 5.68, "correction_included_in_hse06_ev": 1.17, "bonds_of_the_added_Os": "O at 1.80, O at 1.93, O at 1.94, O at 2.02, O at 2.06, O at 2.40 Å", "atoms_with_most_spin": [{"atom": "Os110", "spin": 0.68}, {"atom": "O95", "spin": 0.15, "from_the_added_atom_angstrom": 1.8, "bonds": "Os at 1.80, Al at 1.83 Å"}], "other_minima": [{"uncorrected_energy_over_this_in_hse06_ev": 0.12, "unpaired_electrons": 3}], "unpaired_electrons_tried_in_either_method": [1, 3], "starts": {"HSE06": 4, "r²SCAN": 13}, "largest_force_ev_per_angstrom": 0.011, "relaxed_positions_of_atoms_that_moved_over_0.15_angstrom": {"Al4": [5.33, 0.78, 8.23], "Al10": [0.83, 8.43, 6.26], "Al13": [1.17, 7.27, 9.03], "Al16": [10.0, 11.14, 3.85], "Al21": [2.71, 0.19, 2.84], "Al34": [0.81, 10.19, 10.96], "O47": [1.12, 10.45, 4.04], "O61": [3.74, 3.39, 0.08], "O70": [0.88, 8.25, -0.18], "O84": [8.59, 10.0, 3.74], "O85": [2.39, 8.61, 5.46], "O88": [2.18, 10.64, 9.71], "O89": [10.27, 7.88, 4.65], "O92": [3.73, 1.65, 1.8], "O95": [3.98, 1.84, 8.86], "O99": [1.68, 11.51, 1.58], "O103": [0.48, 7.18, 7.38], "O108": [8.91, 7.17, 2.43], "O109": [9.49, 5.41, 5.63], "Os110": [2.93, 1.78, 10.32]}}, {"charge": "+1", "unpaired_electrons": 0, "carriers": "on or beside the defect", "lowest_of_the_charges_tried_at_fermi_levels": "above 1.37 eV and below 2.85 eV", "formation_energy_in_r2scan_ev": 6.36, "correction_included_in_hse06_ev": 0.35, "bonds_of_the_added_Os": "O at 1.92, O at 1.97, O at 1.98, O at 2.05, O at 2.13, O at 2.41 Å", "other_minima": [{"uncorrected_energy_over_this_in_hse06_ev": 0.06, "unpaired_electrons": 2}], "unpaired_electrons_tried_in_either_method": [0, 2, 4], "starts": {"HSE06": 2, "r²SCAN": 18}, "largest_force_ev_per_angstrom": 0.037, "relaxed_positions_of_atoms_that_moved_over_0.15_angstrom": {"Al10": [0.85, 8.43, 6.27], "Al13": [1.19, 7.26, 9.04], "Al16": [10.02, 11.13, 3.84], "Al21": [2.73, 0.22, 2.82], "Al34": [0.83, 10.21, 10.99], "O47": [1.14, 10.45, 4.08], "O61": [3.71, 3.42, 0.14], "O70": [0.89, 8.24, -0.16], "O84": [8.61, 9.98, 3.77], "O85": [2.41, 8.59, 5.45], "O89": [10.27, 7.87, 4.67], "O92": [3.78, 1.6, 1.87], "O99": [1.61, 11.53, 1.63], "O103": [0.5, 7.18, 7.39], "O108": [8.91, 7.17, 2.44], "O109": [9.5, 5.41, 5.63], "Os110": [2.97, 1.75, 10.34]}}, {"charge": "0", "unpaired_electrons": 1, "carriers": "on or beside the defect", "lowest_of_the_charges_tried_at_fermi_levels": "above 2.85 eV and below 3.88 eV", "formation_energy_in_r2scan_ev": 8.43, "bonds_of_the_added_Os": "O at 2.01, O at 2.06, O at 2.06, O at 2.07, O at 2.07 Å", "atoms_with_most_spin": [{"atom": "Os110", "spin": 0.78}], "other_minima": [{"uncorrected_energy_over_this_in_hse06_ev": 0.39, "unpaired_electrons": 3}], "unpaired_electrons_tried_in_either_method": [1, 3, 5], "starts": {"HSE06": 4, "r²SCAN": 18}, "largest_force_ev_per_angstrom": 0.043, "relaxed_positions_of_atoms_that_moved_over_0.15_angstrom": {"Al2": [4.58, 4.0, 8.94], "Al10": [0.85, 8.43, 6.25], "Al13": [1.2, 7.25, 9.03], "Al16": [10.04, 11.13, 3.82], "Al19": [3.97, 3.42, 1.93], "Al21": [2.8, 0.25, 2.83], "Al23": [0.28, 1.68, 0.64], "Al34": [0.84, 10.19, 10.96], "Al43": [0.47, 2.31, 7.94], "O47": [1.15, 10.45, 4.06], "O61": [3.82, 3.53, 0.19], "O64": [0.58, 3.89, 7.19], "O69": [1.19, 2.35, 9.52], "O79": [3.33, 0.81, 4.51], "O84": [8.63, 9.97, 3.79], "O89": [10.27, 7.85, 4.67], "O92": [3.88, 1.61, 2.07], "O99": [1.66, 11.55, 1.63], "O103": [0.51, 7.18, 7.38], "O108": [8.93, 7.18, 2.44], "O109": [9.5, 5.42, 5.62], "Os110": [2.97, 1.88, 10.47]}}, {"charge": "−1", "unpaired_electrons": 2, "carriers": "on or beside the defect", "lowest_of_the_charges_tried_at_fermi_levels": "above 3.88 eV", "formation_energy_in_r2scan_ev": 11.28, "correction_included_in_hse06_ev": 0.08, "bonds_of_the_added_Os": "O at 1.88, O at 2.04, O at 2.09, O at 2.09, Al at 2.52 Å", "atoms_with_most_spin": [{"atom": "Os110", "spin": 1.5}, {"atom": "O92", "spin": 0.31, "from_the_added_atom_angstrom": 1.9, "bonds": "Al at 1.84, Os at 1.88 Å"}, {"atom": "O69", "spin": 0.1, "from_the_added_atom_angstrom": 2.1, "bonds": "Al at 1.75, Al at 1.88, Os at 2.09 Å"}], "other_minima": [{"uncorrected_energy_over_this_in_hse06_ev": 0.66, "unpaired_electrons": 4}], "unpaired_electrons_tried_in_either_method": [0, 2, 4], "starts": {"HSE06": 2, "r²SCAN": 20}, "largest_force_ev_per_angstrom": 0.045, "relaxed_positions_of_atoms_that_moved_over_0.15_angstrom": {"Al4": [5.29, 1.14, 8.51], "Al10": [0.8, 8.42, 6.25], "Al13": [1.27, 7.22, 9.03], "Al16": [10.09, 11.12, 3.79], "Al19": [3.93, 3.79, 1.49], "Al20": [4.07, 6.65, 7.76], "Al21": [2.85, 0.1, 2.85], "Al23": [0.3, 1.66, 0.74], "Al32": [4.38, 8.39, 2.26], "Al33": [7.67, 0.53, 2.03], "Al40": [5.34, 6.55, 0.08], "O47": [1.16, 10.37, 4.12], "O53": [5.83, 9.3, 2.21], "O55": [5.5, 1.12, 6.71], "O61": [4.31, 4.87, 0.15], "O71": [4.87, 7.63, 6.51], "O74": [4.31, 6.92, 3.19], "O77": [3.06, 9.35, 2.87], "O84": [8.68, 9.98, 3.87], "O89": [10.22, 7.79, 4.68], "O92": [4.16, 0.92, 1.87], "O95": [4.25, 2.44, 9.22], "O99": [1.6, 11.64, 1.84], "O101": [5.44, 6.23, 8.73], "O103": [0.55, 7.15, 7.38], "Os110": [3.02, 1.92, 10.76]}}]}